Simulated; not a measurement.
{"formula": "C12H12CdO6", "space_group": "C2/c", "property": "relaxed structure and formation energy", "method": {"name": "r²SCAN+rVV10", "program": "dft", "known_error": "On molecular and organic crystals with hydrogen in our tests, none with a Hubbard U, it put 14 formation energies 0.1 eV per atom below their measured enthalpies, and made volumes 5% too small, on average. Its competing phases and elements may have used any of our builds. Put on one zero, their energies agreed within 0.13 meV per atom in nine of ten, but about one magnetic run in fifty ended in another state."}, "notes": ["The hull is built from a list of measured and predicted phases of these elements, in the same method. Most of those were relaxed by a learned potential and then loosely by DFT, which in a few left the potential's cell as it was.", "The formation energy leaves out zero-point energy, which matters with so much hydrogen.", "An organic compound can lie far above the hull and still keep, since its bonds change only over high barriers.", "The groups are judged by their atoms' distances, and leave out bonds to metals.", "A label such as H1 counts that element's sites, in the structure's order.", "The formation energy is relative to hcp Cd, H₂ molecules, graphite and O₂ molecules.", "Our list of phases has no other structure of this formula, so none was compared.", "The gap in r²SCAN+rVV10 is typically 20 to 30% too narrow, by our tests."], "values": {"formation_energy_eV_per_atom": -0.477, "energy_above_hull_meV_per_atom": 148, "cohesive_energy_eV_per_atom": 4.96, "band_gap_eV": 2.46, "gap_is_direct": true, "least_direct_gap_eV": 2.46, "density_g_per_cm3": 2.07, "volume_Å3_per_atom": 9.42, "magnetic_order": "none", "covalent_groups_of_non_metals_per_formula_unit": {"C12H8O4": 1, "H2O": 2}, "dimensions_of_bonding": 1, "is_polar": false, "nearest_neighbours_Å": {"H–O": 0.98, "H–C": 1.08, "C–O": 1.27, "C–C": 1.34, "Cd–O": 2.21}, "neighbours": {"Cd": "6 O (2 at 2.21, 2 at 2.32 and 2 at 2.40 Å)", "H1, H2, H4 and H6": "1 C at 1.08 to 1.09 Å", "H3 and H5": "1 O at 0.98 to 0.99 Å, facing 1 O at 1.64 to 1.67 Å (O–H···O 168 to 171°)", "C1": "2 O at 1.27 and 1.28 Å (120° apart) and 1 C at 1.47 Å", "C2, C3, C4 and C5": "1 H at 1.08 to 1.09 Å and 2 C at 1.34 to 1.47 Å (C–C–C 120 to 127°)", "C6": "3 C (1 at 1.40, 1 at 1.41 and 1 at 1.45 Å)", "O1 and O3": "1 C at 1.27 to 1.28 Å and 1 Cd at 2.32 to 2.40 Å (C–O–Cd 90 to 94°)", "O2": "2 H at 0.98 and 0.99 Å (110° apart) and 1 Cd at 2.21 Å"}, "lowest_mixture_of_other_formulas": [{"formula": "H2O", "space_group": "R-3", "share_of_atoms": 0.387, "formation_energy_eV_per_atom": -1.067, "structure_is_from": "the Materials Project"}, {"formula": "C", "share_of_atoms": 0.371}, {"formula": "Cd(OH)2", "space_group": "Cm", "share_of_atoms": 0.161, "formation_energy_eV_per_atom": -1.19, "structure_is_from": "the Materials Project"}, {"formula": "CH4", "space_group": "I-43m", "share_of_atoms": 0.081, "formation_energy_eV_per_atom": -0.258, "structure_is_from": "the Materials Project"}], "energy_above_that_mixture_meV_per_atom": 148}, "structure": {"cell": {"a": 11.778, "b": 5.255, "c": 18.97, "beta": 95.99}, "sites": [["Cd", "4e", 0, 0.1488, 0.25], ["H", "8f", 0.0418, 0.1838, 0.4873], ["H", "8f", 0.0557, 0.1675, 0.9151], ["H", "8f", 0.0617, 0.2902, 0.6799], ["H", "8f", 0.125, 0.5143, 0.5681], ["H", "8f", 0.1811, 0.1446, 0.7029], ["H", "8f", 0.2153, 0.2114, 0.1409], ["C", "8f", 0.1302, 0.507, 0.8295], ["C", "8f", 0.1335, 0.2116, 0.4938], ["C", "8f", 0.1464, 0.1426, 0.9109], ["C", "8f", 0.1804, 0.3993, 0.5388], ["C", "8f", 0.1953, 0.3017, 0.8675], ["C", "8f", 0.2014, 0.0578, 0.4544], ["O", "8f", 0.0247, 0.5406, 0.8371], ["O", "8f", 0.0973, 0.1236, 0.6912], ["O", "8f", 0.1794, 0.348, 0.2887]], "relaxed_in": "r²SCAN+rVV10", "before_relaxation": {"source": "a measured one from the Crystallography Open Database", "space_group": "C2/c", "cell": {"a": 11.857, "b": 5.33, "c": 20.03, "beta": 94.98}, "sites": [["Cd", "4e", 0, 0.2081, 0.25], ["H", "8f", 0.0562, 0.2002, 0.4906], ["H", "8f", 0.0646, 0.13, 0.9113], ["H", "8f", 0.072, 0.205, 0.6915], ["H", "8f", 0.1379, 0.4927, 0.5638], ["H", "8f", 0.168, 0.093, 0.7054], ["H", "8f", 0.2309, 0.2216, 0.1288], ["C", "8f", 0.125, 0.4749, 0.8324], ["C", "8f", 0.1344, 0.2195, 0.4944], ["C", "8f", 0.143, 0.122, 0.9118], ["C", "8f", 0.1833, 0.3962, 0.5383], ["C", "8f", 0.191, 0.2843, 0.873], ["C", "8f", 0.1997, 0.0689, 0.4554], ["O", "8f", 0.0191, 0.4967, 0.8357], ["O", "8f", 0.0987, 0.0774, 0.7008], ["O", "8f", 0.1757, 0.3842, 0.2942]]}}, "measured": ["The calculation began from the structure of COD 2215522 (Acta Crystallographica E, 2007, doi:10.1107/S1600536807046909)."], "notes_on_the_results": {"notes": ["DFT reaches this structure both by itself and after a learned potential has taken the relaxation's first steps. No distortion of lower symmetry was looked for, except any that an order of spins or orbitals brings, so the crystal may be unstable against one.", "Its volume ends 7% smaller than in the measured structure from which it began. The calculation leaves out thermal and zero-point expansion.", "The strongest bonds, judged by their lengths, form chains, and the shortest contact between those is H–O at 1.64 Å. Between atoms other than H it is O–O at 2.62 Å.", "No moments survive from a start with parallel spins.", "The band gap is direct, at the zone-boundary point k = (1, 0, 0). Here k is in the reciprocal axes of the conventional cell."]}, "run_times": {"relaxation_and_ground_state": ["The learned potential PET-MAD, first guess at the structure, which DFT may not use (62 atoms): 35 s on 4 vCPUs (AMD EPYC).", "r²SCAN+rVV10 single point, 2 runs (62 atoms, 15 k-points, spin-polarised): 12 to 13 s each on 16 vCPUs (AMD EPYC).", "r²SCAN+rVV10 relaxation, 5 runs (62 atoms): from 12 s (15 k-points, 2 steps) to 35 s (15 k-points, 14 steps) on 16 vCPUs (AMD EPYC), summing to 1.8 min.", "r²SCAN+rVV10 single point with band energies, 2 runs (62 atoms, 15 k-points): 13 s (bands at 13 k-points) and 15 s (bands at 60 k-points) on 16 vCPUs (AMD EPYC).", "Together these used 44 vCPU-minutes."]}}